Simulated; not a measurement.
{"formula": "FeCoRhIr", "space_group": "Pmmm", "property": "electric field gradients and quadrupole couplings", "method": {"name": "r²SCAN", "program": "dft", "known_error": "These runs use the DFT code's usual PAW data, as the ground state did."}, "notes": ["The gradients are for atoms at rest. Vzz is the tensor's principal value of largest size. A coupling is the size of eQVzz/h, for the isotope's tabulated quadrupole moment Q (Stone, IAEA, INDC(NDS)-0833, 2021).", "Spin–orbit coupling is left out, which can move the gradients at and beside Ir. In our tests it moved some heavy elements' by next to nothing, and Bi's in Bi₂Se₃ by over half.", "The gradients are those of the magnetic state, whose order, uneven filling of the orbitals or slight distortion can give a site a gradient or an asymmetry that the structure's symmetry forbids. Where it makes a site's atoms differ, the largest is given. An NQR line leaves out the hyperfine field of that order, which would split it.", "The remaining notes are on the crystal's structure and ground state.", "r²SCAN puts the magnetic metals Cr, Fe and Co too low in energy beside many of their compounds, so one that has been made can seem unstable, most of all where that element is among its competing phases.", "r²SCAN can give a metal moments that are too large, or that the real one lacks, and can choose the wrong order."], "caution": "Some of these results are doubtful; see the notes after them.", "structure": {"cell": {"a": 3.422, "b": 3.898, "c": 3.901}, "sites": [["Fe", "1a", 0, 0, 0], ["Co", "1g", 0, 0.5, 0.5], ["Rh", "1d", 0.5, 0, 0.5], ["Ir", "1f", 0.5, 0.5, 0]], "relaxed_in": "r²SCAN", "starting_structure": "a calculated one from the Alexandria database"}, "values": {"sites": {"Fe": {"Vzz_1e21_V_per_m2": 2.13, "asymmetry": 0.69}, "Co": {"Vzz_1e21_V_per_m2": 8.49, "asymmetry": 0.94, "isotope": "59Co", "quadrupole_coupling_size_MHz": 86.2, "highest_NQR_line_MHz": 16.7}, "Rh": {"Vzz_1e21_V_per_m2": 3.96, "asymmetry": 0.36}, "Ir": {"Vzz_1e21_V_per_m2": 9.91, "asymmetry": 0.28, "Vzz_axis": "along a", "isotope": "191Ir", "quadrupole_coupling_size_MHz": 196, "highest_NQR_line_MHz": 99.0}}}, "ground_state": {"method": "r²SCAN", "program": "dft", "energy_above_hull_meV_per_atom": 67, "magnetic_order": "antiferromagnetic"}, "notes_on_the_results": {"notes": ["By Löwdin's projections in the DFT code, Ir's d orbitals hold 8.11 electrons, and dxy + dx²−y² − (dxz + dyz)/2 − dz² is −0.05, with z along the axis of Vzz. These counts move charge from anions to cations, so they compare only between sites with like neighbours, and to about 0.03 electron. A positive imbalance makes Vzz more positive, but uneven p orbitals, which aren't counted, often outweigh it.", "The gradient at Ir is less sure than the known error says.", "At Fe, Co and Rh, a coarser mesh of k-points may change the gradient by up to a quarter, or by 0.04 × 10²¹ V/m² where it is small.", "Where the asymmetry is near 1, Vzz's sign and axis say little.", "The remaining notes are on the crystal's structure and ground state.", "In its magnetic order, a distortion strains the crystal by up to 0.5%, which is averaged out in the structure that is given."]}, "run_times": {"this_property": ["r²SCAN single point with electric field gradients (8 atoms, 3,740 k-points, spin-polarised): 2.5 min on 16 vCPUs (Intel Xeon).", "r²SCAN single point with electric field gradients on a coarser k-mesh as a check (8 atoms, 1,664 k-points, spin-polarised): 78 s on 16 vCPUs (Intel Xeon).", "r²SCAN single point (8 atoms, 840 k-points, spin-polarised): 89 s on 16 vCPUs (AMD EPYC).", "Together these used 84 vCPU-minutes."]}}